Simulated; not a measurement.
{"formula": "CrHfNbO6", "space_group": "P4_2nm", "property": "infrared spectrum", "method": {"name": "r²SCAN+U (U = 1 eV on Cr), from the harmonic vibrations at Γ and the Born charges, with those charges from Berry phases, and with the electronic permittivity in HSE06", "program": "dft", "known_error": "In our tests of r²SCAN on 200 measured infrared and Raman lines of 41 crystals, half of the frequencies were within 1.6% and nine in ten within 7%, soft ones worst, but no intensity was compared with a measurement; none of those tests was on a magnet."}, "notes": ["In our tests HSE06's electronic permittivity was 5% below the measured one in MnO, and 7 to 25% below PBEsol+U's in four oxides.", "By symmetry, the optical modes are 3B1 + 9B2, seen in Raman spectra alone; 8A1 + 14E, seen in both Raman and infrared spectra; and 3A2, seen in neither.", "Only a few kinds of bond are examined in naming a mode's motion, so it may also stretch others.", "The magnetic order has less symmetry than the atoms, and the modes are averaged over its domains, so any splitting that it causes is left out.", "The lines are at their harmonic, transverse frequencies. Stability away from Γ wasn't calculated. Intensities are areas, averaged over directions and for a mole of the formula as it's written. A relative one has the largest as 100, and is null where symmetry forbids the line. Brackets give the direction of the field that is absorbed. Only the main shares of the kinetic energy are given.", "The values leave out spin–orbit coupling.", "The remaining notes are on the crystal's structure and ground state.", "In our tests on oxides, the gap in r²SCAN with a U missed measured ones by 0.5 eV on average, and was about as often too wide as too narrow.", "r²SCAN+U can choose the wrong magnetic order, or give one to a crystal that really has none."], "structure": {"cell": {"a": 4.714, "c": 9.263}, "sites": [["Cr", "2a", 0, 0, 0], ["Hf", "2a", 0, 0, 0.3306], ["Nb", "2a", 0, 0, 0.6657], ["O", "4c", 0.1889, 0.1889, 0.8331], ["O", "4c", 0.1985, 0.1985, 0.5079], ["O", "4c", 0.1997, 0.1997, 0.1618]], "relaxed_in": "r²SCAN+U (U = 1 eV on Cr)", "starting_structure": "a calculated one from the Alexandria database"}, "values": {"infrared_active_lines": 22, "strongest_line_cm-1": 313, "its_intensity_km_per_mol": 2387, "total_intensity_km_per_mol": 13538, "highest_polar_longitudinal_frequency_cm-1": 794, "lines": [{"frequency_cm-1": 53, "symmetry": "E (⊥ c)", "relative_intensity": 0, "raman_active": true, "kinetic_energy": "Hf 68%, Nb 29%"}, {"frequency_cm-1": 132, "symmetry": "B2", "relative_intensity": null, "raman_active": true, "kinetic_energy": "Hf 71%, Nb 17%"}, {"frequency_cm-1": 135, "symmetry": "B1", "relative_intensity": null, "raman_active": true, "kinetic_energy": "O 100%"}, {"frequency_cm-1": 150, "symmetry": "E (⊥ c)", "relative_intensity": 1, "raman_active": true, "kinetic_energy": "Nb 35%, Cr 34%, Hf 18%"}, {"frequency_cm-1": 178, "symmetry": "E (⊥ c)", "relative_intensity": 22, "raman_active": true, "kinetic_energy": "Hf 52%, O 29%"}, {"frequency_cm-1": 207, "symmetry": "A2", "relative_intensity": null, "raman_active": false, "kinetic_energy": "O 100%"}, {"frequency_cm-1": 236, "symmetry": "A1 (∥ c)", "relative_intensity": 57, "raman_active": true, "kinetic_energy": "Hf 53%, O 35%"}, {"frequency_cm-1": 240, "symmetry": "A2", "relative_intensity": null, "raman_active": false, "kinetic_energy": "O 100%"}, {"frequency_cm-1": 249, "symmetry": "E (⊥ c)", "relative_intensity": 72, "raman_active": true, "kinetic_energy": "Nb 58%, O 34%"}, {"frequency_cm-1": 261, "symmetry": "B2", "relative_intensity": null, "raman_active": true, "kinetic_energy": "Nb 58%, Hf 20%, O 18%"}, {"frequency_cm-1": 266, "symmetry": "E (⊥ c)", "relative_intensity": 0, "raman_active": true, "kinetic_energy": "O 84%"}, {"frequency_cm-1": 298, "symmetry": "E (⊥ c)", "relative_intensity": 38, "raman_active": true, "kinetic_energy": "O 58%, Nb 19%, Cr 18%"}, {"frequency_cm-1": 313, "symmetry": "A1 (∥ c)", "relative_intensity": 100, "raman_active": true, "kinetic_energy": "Nb 67%, O 29%", "motion": "stretches Nb–O"}, {"frequency_cm-1": 321, "symmetry": "B2", "relative_intensity": null, "raman_active": true, "kinetic_energy": "Cr 70%, O 19%"}, {"frequency_cm-1": 322, "symmetry": "E (⊥ c)", "relative_intensity": 37, "raman_active": true, "kinetic_energy": "Cr 58%, O 39%"}, {"frequency_cm-1": 330, "symmetry": "E (⊥ c)", "relative_intensity": 5, "raman_active": true, "kinetic_energy": "O 54%, Cr 33%"}, {"frequency_cm-1": 339, "symmetry": "B1", "relative_intensity": null, "raman_active": true, "kinetic_energy": "O 100%"}, {"frequency_cm-1": 379, "symmetry": "A1 (∥ c)", "relative_intensity": 44, "raman_active": true, "kinetic_energy": "Cr 79%, O 15%", "motion": "stretches Cr–O"}, {"frequency_cm-1": 380, "symmetry": "B1", "relative_intensity": null, "raman_active": true, "kinetic_energy": "O 100%"}, {"frequency_cm-1": 404, "symmetry": "E (⊥ c)", "relative_intensity": 4, "raman_active": true, "kinetic_energy": "O 93%"}, {"frequency_cm-1": 415, "symmetry": "A2", "relative_intensity": null, "raman_active": false, "kinetic_energy": "O 100%"}, {"frequency_cm-1": 429, "symmetry": "B2", "relative_intensity": null, "raman_active": true, "kinetic_energy": "O 94%", "motion": "stretches Cr–O"}, {"frequency_cm-1": 438, "symmetry": "E (⊥ c)", "relative_intensity": 2, "raman_active": true, "kinetic_energy": "O 93%", "motion": "stretches Cr–O and Nb–O"}, {"frequency_cm-1": 472, "symmetry": "E (⊥ c)", "relative_intensity": 71, "raman_active": true, "kinetic_energy": "O 91%", "motion": "stretches Cr–O"}, {"frequency_cm-1": 488, "symmetry": "E (⊥ c)", "relative_intensity": 22, "raman_active": true, "kinetic_energy": "O 94%", "motion": "stretches Cr–O"}, {"frequency_cm-1": 520, "symmetry": "A1 (∥ c)", "relative_intensity": 2, "raman_active": true, "kinetic_energy": "O 99%"}, {"frequency_cm-1": 524, "symmetry": "E (⊥ c)", "relative_intensity": 57, "raman_active": true, "kinetic_energy": "O 97%", "motion": "stretches Nb–O"}, {"frequency_cm-1": 526, "symmetry": "A1 (∥ c)", "relative_intensity": 0, "raman_active": true, "kinetic_energy": "O 100%"}, {"frequency_cm-1": 545, "symmetry": "E (⊥ c)", "relative_intensity": 31, "raman_active": true, "kinetic_energy": "O 97%", "motion": "stretches Nb–O"}, {"frequency_cm-1": 578, "symmetry": "B2", "relative_intensity": null, "raman_active": true, "kinetic_energy": "O 96%", "motion": "stretches Cr–O"}, {"frequency_cm-1": 605, "symmetry": "B2", "relative_intensity": null, "raman_active": true, "kinetic_energy": "O 99%", "motion": "stretches Nb–O"}, {"frequency_cm-1": 632, "symmetry": "A1 (∥ c)", "relative_intensity": 0, "raman_active": true, "kinetic_energy": "O 100%", "motion": "stretches Nb–O and Cr–O"}, {"frequency_cm-1": 657, "symmetry": "B2", "relative_intensity": null, "raman_active": true, "kinetic_energy": "O 87%", "motion": "stretches Cr–O"}, {"frequency_cm-1": 687, "symmetry": "A1 (∥ c)", "relative_intensity": 3, "raman_active": true, "kinetic_energy": "O 99%", "motion": "stretches Cr–O"}, {"frequency_cm-1": 726, "symmetry": "B2", "relative_intensity": null, "raman_active": true, "kinetic_energy": "O 84%", "motion": "stretches Nb–O"}, {"frequency_cm-1": 788, "symmetry": "A1 (∥ c)", "relative_intensity": 0, "raman_active": true, "kinetic_energy": "O 100%", "motion": "stretches Nb–O"}, {"frequency_cm-1": 818, "symmetry": "B2", "relative_intensity": null, "raman_active": true, "kinetic_energy": "O 99%", "motion": "stretches Nb–O"}]}, "ground_state": {"method": "r²SCAN+U", "program": "dft", "energy_above_hull_meV_per_atom": 31, "magnetic_order": "antiferromagnetic"}, "notes_on_the_results": {"notes": ["The Born charges, as means over directions and each element's atoms, are 3.65 for Cr, 5.90 for Hf, 7.29 for Nb and −2.81 for O. A line's dipole needn't follow from the mean Born charges, since their principal values run from 2.87 to 4.11 for Cr and from −4.67 to −1.19 for O."]}, "run_times": {"this_property": ["r²SCAN+U finite-difference Γ-point phonons with their ground state (36 atoms, 32 k-points, spin-polarised): 13 min on 16 vCPUs (AMD EPYC).", "r²SCAN+U single point with Berry-phase polarisation, 55 runs (36 atoms, 72 k-points, spin-polarised): 29 s to 3.6 min each on 16 vCPUs, summing to 94 min.", "HSE06 single point (36 atoms, 12 k-points, spin-polarised): 51 s on 16 vCPUs (AMD EPYC).", "HSE06 DFPT permittivity and Born charges with their ground state (36 atoms, 12 k-points, further k-points of its own for the field's response, spin-polarised): 20 min on 32 vCPUs (Intel Xeon).", "Together these used 40 vCPU-hours."]}}